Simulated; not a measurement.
{"formula": "Sc5Hf5Sn6", "space_group": "Amm2", "property": "magnetic ground state among collinear orders", "method": {"name": "r²SCAN", "program": "dft", "known_error": "On metals with no moment on V to Ni or in an f shell in our tests, it told rightly whether a magnet has a net moment or is an antiferromagnet in 4 of 7, gave moments to 7 of 18 that have no magnetic order, and made weak magnets' moments several times too large. Its competing phases and elements may have used any of our builds. Put on one zero, their energies agreed within 0.13 meV per atom in nine of ten, but about one magnetic run in fifty ended in another state."}, "notes": ["The moments are spins alone, and a site's is that within a sphere whose radius is about 0.4 of its atom's shortest bond.", "A label such as Sc2 counts that element's sites, in the structure's order.", "The values with spin–orbit coupling rest on a further run, with no atom moved and the spins started along c. All the others leave it out."], "caution": "Some of these results are doubtful; see the notes after them.", "structure": {"cell": {"a": 5.821, "b": 14.499, "c": 8.414}, "sites": [["Sc", "2a", 0, 0, 0], ["Sc", "8f", 0.2508, 0.1673, 0.2611], ["Hf", "2b", 0.5, 0, 0.5237], ["Hf", "4d", 0, 0.1191, 0.6388], ["Hf", "4e", 0.5, 0.1193, 0.8765], ["Sn", "2a", 0, 0, 0.3659], ["Sn", "2b", 0.5, 0, 0.1514], ["Sn", "4d", 0, 0.1955, 0.9569], ["Sn", "4e", 0.5, 0.1969, 0.5627]], "relaxed_in": "r²SCAN", "starting_structure": "a calculated one from the Alexandria database"}, "values": {"magnetic_order": "antiferromagnetic", "kind_of_order_is_decided_in_this_method": false, "net_moment_μB_per_formula_unit": 0.0, "site_moments_μB": {"Sc2": [0.16, -0.16]}, "with_spin_orbit": {"sizes_of_spin_moments_μB": {"Sc": {"from": 0.0, "to": 0.16}}}, "without_it_on_the_same_k_points": {"sizes_of_spin_moments_μB": {"Sc": {"from": 0.0, "to": 0.16}}}, "list_of_orders": [{"order": "the ground state's order (spins opposed in all of the Sc2–Sc2 pairs at 4.85 Å)", "energy_meV_per_magnetic_atom": -2.6}, {"order": "spins opposed in 1/3 of the Sc2–Sc2 pairs at 4.85 Å", "energy_meV_per_magnetic_atom": -1.7}, {"order": "spins opposed in 2/3 of the Sc2–Sc2 pairs at 4.85 Å", "energy_meV_per_magnetic_atom": -1.7}, {"order": "parallel spins", "energy_meV_per_magnetic_atom": 0}]}, "ground_state": {"method": "r²SCAN", "program": "dft", "energy_above_hull_meV_per_atom": 29}, "notes_on_the_results": {"notes": ["By their coarse meshes of k-points, the list's energies can be several meV off.", "The magnetic order is undecided, since the lowest states are too close to rank with confidence. One of them has a net moment of 0.9 μB per formula unit, and the values are for another. Spins are parallel out to 2.92 Å, and opposed in all of the Sc2–Sc2 pairs at 4.85 Å and in all at 5.65 Å. The spins form alternating (011) layers, 2.4 to 4.8 Å apart. DFT often gives a metal weak moments that the real one lacks, so this one's may not be real.", "This is the lowest state found from 26 collinear starts. The list's distances and energies, per magnetic atom, are from rougher runs with fewer k-points, on the structure relaxed from parallel spins. With the full k-points, and relaxed only where that promised a gain, this state lies 2.6 meV per magnetic atom below parallel spins. Relaxing this order promised next to no gain, so its structure is the one to which the parallel start relaxed. The list leaves out the state without moments, which lies at +3.6. The atoms that count as magnetic here are 4/5 of the Sc."]}}